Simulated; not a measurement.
{"material": "monolayer BiOCl on WSi₂(110)", "family": "contacts to monolayer semiconductors", "design": {"channel": "BiOCl", "contact": "WSi2", "face": null}, "system": "monolayer BiOCl on WSi₂(110)", "channel": "BiOCl", "contact": "WSi₂", "contact_structure": "C11b", "contact_face": "(110)", "method": "One unstrained sheet on a slab of the contact, relaxed in r²SCAN+rVV10 by our DFT code, with 0.1 eV of Gaussian smearing, from a structure that the learned potential PET-MAD had chosen and relaxed. The Fermi level and the electrostatic potential are from r²SCAN+rVV10 single points in our DFT code. The work of separation is from r²SCAN+rVV10 single points on the whole and its two parts, in our DFT code. The free sheet's HSE06 band edges, from our DFT code, with spin–orbit shifts from HSE06 runs with and without the coupling in our DFT code, are placed by the electrostatic potential at the sheet's innermost atoms. The values are the cells' weighted mean. The check against measurements used spin–orbit shifts from r²SCAN+rVV10 in VASP, and wasn't repeated with the shifts that are used here.", "check_against_measurements": {"summary": "Against published spectra of 18 monolayers on clean conductors (such as those of Bruix et al.), hole barriers were 0.20 eV off (root mean square, and 0.64 at worst), and the change from one channel to another 0.13 eV off, while three monolayer transistors' electron barriers (Xing et al. and Liu et al.) were 0.16 to 0.63 eV under the calculated ones. The change from one contact to another is much less sure: in those spectra it was 0.23 eV off, no better than predicting no change (0.20), and in devices, mostly of thicker flakes that were calculated as one sheet, it was 0.34 eV off against 0.42, a gain that rests on one laboratory's series, with only 5 of 14 large calculated changes measured at half their size or more. One more measured contact gave no result, as its relaxation didn't settle. A later comparison, with one spectrum each of MoSSe, WSSe, PtTe₂, phosphorene, arsenene and PbI₂ (such as that of Sakano et al.), was worse: their hole barriers were 0.38 eV off (0.73 for phosphorene), and a change of channel 0.41 eV, against 0.73 for predicting none. Beyond those, only the dichalcogenides of Mo and W, PtSe₂, InSe and GaSe were compared. The other properties, the metallic compounds and most of the other contacts weren't.", "properties": {"electron barrier": {"bar": "missed, with an error of 0.23 eV in a change of contact in spectra, against 0.20 for predicting no change, though it met the bar in devices and, over all the spectra, for a change of channel", "least_change_taken_as_resolved": "0.45 eV"}, "hole barrier": {"bar": "missed, with an error of 0.23 eV in a change of contact in spectra, against 0.20 for predicting no change, though it met the bar in devices and, over all the spectra, for a change of channel", "least_change_taken_as_resolved": "0.45 eV"}}, "failed": {"a barrier's change between two contacts, against spectra": "an error in a change of 0.23 eV, against a bar of 0.40 and 0.20 for predicting no change, though it beat that against devices"}}, "limits": "This is an ideal, clean and static contact to an undoped sheet, unlike a metal that is evaporated straight onto one. The free sheet's edges are moved rigidly, which leaves out the contact's screening of the gap and the mixing of their states. Barriers read from transistors can be far lower. Only pure Fe, Co and Ni have spin, and no charge density wave is looked for, though a contact's free top layer can relax into one. The sheet can shift one thin slab's work function by up to about 0.3 eV.", "caution": "Some of these results are doubtful; see the notes after them.", "definitions": "The electron barrier is the sheet's conduction edge less the Fermi level, and the hole barrier the Fermi level less its valence edge. The spacing is between the two facing planes of atoms. The work of separation parts the two without letting either relax.", "free_sheet": {"structure": "matlockite type", "lattice_A": [3.851, 3.851], "ionisation_energy_eV": 8.152, "electron_affinity_eV": 4.731}, "values": {"electron_barrier_eV": -0.559, "hole_barrier_eV": 3.981, "work_function_of_slab_underside_eV": 4.317, "vacuum_level_change_on_adding_sheet_eV": -0.085, "rigid_work_of_separation_J_per_m2": 0.516, "spacing_between_outer_planes_A": 2.846}, "cells": [{"contact_thickness": "4 planes", "contact_strains": [0.0195, -0.0119], "area_A2": 89.0, "weight": 0.5, "values": {"electron_barrier_eV": -0.539, "hole_barrier_eV": 3.961, "work_function_of_slab_underside_eV": 4.357, "vacuum_level_change_on_adding_sheet_eV": -0.107, "rigid_work_of_separation_J_per_m2": 0.489, "spacing_between_outer_planes_A": 2.874}, "largest_force_eV_per_A": 0.015, "structure_from_learned_potential": {"cell_A": [[-7.703, 0.0, 0.0], [-3.851, -11.554, 0.0], [0.0, 0.0, 29.052]], "symbols": ["Bi", "Cl", "Bi", "O", "O", "Cl", "Bi", "Cl", "Bi", "O", "O", "Cl", "Bi", "Cl", "Bi", "O", "O", "Cl", "Bi", "Cl", "Bi", "O", "O", "Cl", "Bi", "Cl", "Bi", "O", "O", "Cl", "Bi", "Cl", "Bi", "O", "O", "Cl", "W", "W", "W", "W", "W", "Si", "Si", "Si", "Si", "Si", "Si", "Si", "Si", "Si", "Si", "W", "W", "W", "W", "W", "Si", "Si", "Si", "Si", "Si", "Si", "Si", "Si", "Si", "Si", "W", "W", "W", "W", "W", "Si", "Si", "Si", "Si", "Si", "Si", "Si", "Si", "Si", "Si", "W", "W", "W", "W", "W", "Si", "Si", "Si", "Si", "Si", "Si", "Si", "Si", "Si", "Si"], "positions_A": [[-15.409, -11.933, 20.647], [-13.483, -9.976, 22.004], [-13.494, -10.059, 18.07], [-15.409, -10.031, 19.316], [-13.47, -11.946, 19.376], [-15.406, -12.076, 16.83], [-15.411, -8.082, 20.566], [-13.484, -6.211, 22.004], [-13.475, -6.125, 18.07], [-15.409, -6.159, 19.326], [-13.485, -8.095, 19.26], [-15.408, -8.611, 16.332], [-11.558, -11.932, 20.651], [-9.631, -9.978, 22.004], [-9.624, -10.061, 18.07], [-11.558, -10.029, 19.325], [-9.646, -11.947, 19.375], [-11.555, -11.794, 16.398], [-11.559, -8.104, 20.566], [-9.632, -6.212, 22.004], [-9.641, -6.127, 18.069], [-11.558, -6.158, 19.315], [-9.632, -8.095, 19.26], [-11.554, -7.58, 16.335], [-11.558, -4.253, 20.645], [-9.635, -2.315, 22.052], [-9.635, -2.316, 18.148], [-11.557, -2.317, 19.406], [-9.617, -4.242, 19.376], [-11.557, -4.121, 16.838], [-7.707, -4.254, 20.651], [-5.773, -2.316, 22.052], [-5.778, -2.315, 18.147], [-7.705, -2.316, 19.398], [-5.795, -4.243, 19.375], [-7.706, -4.387, 16.397], [-7.702, -4.609, 13.792], [-3.849, -2.312, 13.726], [0.002, -0.012, 13.791], [-7.702, -9.21, 13.782], [-3.849, -6.965, 13.782], [-2.603, -4.634, 13.826], [-6.431, -2.311, 13.832], [-2.603, 0.014, 13.825], [-10.29, -9.279, 13.809], [-6.439, -6.897, 13.811], [-5.096, -4.632, 13.83], [-1.269, -2.308, 13.83], [-5.096, 0.014, 13.829], [-5.113, -9.275, 13.81], [-8.964, -6.896, 13.81], [-7.703, -2.311, 11.544], [-3.852, 0.0, 11.544], [-3.852, -9.244, 11.544], [-7.703, -6.933, 11.544], [-3.852, -4.622, 11.544], [-2.579, -2.311, 11.578], [-6.43, 0.0, 11.578], [-6.43, -9.244, 11.578], [-2.579, -6.933, 11.578], [-6.43, -4.622, 11.578], [-5.124, -2.311, 11.578], [-1.273, 0.0, 11.578], [-8.976, -9.244, 11.578], [-5.124, -6.933, 11.578], [-8.976, -4.622, 11.578], [0.0, 0.0, 9.341], [-7.703, -9.244, 9.341], [-3.852, -6.933, 9.341], [-7.703, -4.622, 9.341], [-3.852, -2.311, 9.341], [-6.43, -11.554, 9.278], [-10.282, -9.244, 9.278], [-6.43, -6.933, 9.278], [-2.579, -4.622, 9.278], [-6.43, -2.311, 9.278], [-5.124, 0.0, 9.278], [-5.124, -9.244, 9.278], [-8.976, -6.933, 9.278], [-5.124, -4.622, 9.278], [-1.273, -2.311, 9.278], [-3.852, -9.244, 7.135], [-7.703, -6.933, 7.135], [-3.852, -4.622, 7.135], [-7.703, -2.311, 7.135], [-3.852, 0.0, 7.135], [-6.43, -9.244, 7.0], [-2.579, -6.933, 7.0], [-6.43, -4.622, 7.0], [-2.579, -2.311, 7.0], [-10.282, -11.554, 7.0], [-8.976, -9.244, 7.0], [-5.124, -6.933, 7.0], [-8.976, -4.622, 7.0], [-5.124, -2.311, 7.0], [-1.273, 0.0, 7.0]]}, "structure_after_dft": {"cell_A": [[-7.703, 0.0, 0.0], [-3.851, -11.554, 0.0], [0.0, 0.0, 29.052]], "symbols": ["Bi", "Cl", "Bi", "O", "O", "Cl", "Bi", "Cl", "Bi", "O", "O", "Cl", "Bi", "Cl", "Bi", "O", "O", "Cl", "Bi", "Cl", "Bi", "O", "O", "Cl", "Bi", "Cl", "Bi", "O", "O", "Cl", "Bi", "Cl", "Bi", "O", "O", "Cl", "W", "W", "W", "W", "W", "Si", "Si", "Si", "Si", "Si", "Si", "Si", "Si", "Si", "Si", "W", "W", "W", "W", "W", "Si", "Si", "Si", "Si", "Si", "Si", "Si", "Si", "Si", "Si", "W", "W", "W", "W", "W", "Si", "Si", "Si", "Si", "Si", "Si", "Si", "Si", "Si", "Si", "W", "W", "W", "W", "W", "Si", "Si", "Si", "Si", "Si", "Si", "Si", "Si", "Si", "Si"], "positions_A": [[-15.41, -11.941, 20.644], [-13.484, -10.008, 22.018], [-13.491, -10.032, 18.107], [-15.41, -10.021, 19.361], [-13.466, -11.94, 19.377], [-15.41, -12.005, 16.896], [-15.409, -8.085, 20.626], [-13.483, -6.179, 22.018], [-13.477, -6.154, 18.107], [-15.41, -6.177, 19.361], [-13.484, -8.093, 19.336], [-15.409, -8.408, 16.544], [-11.558, -11.938, 20.655], [-9.632, -10.008, 22.018], [-9.625, -10.032, 18.107], [-11.558, -10.009, 19.361], [-9.65, -11.94, 19.377], [-11.557, -11.845, 16.547], [-11.558, -8.101, 20.625], [-9.633, -6.179, 22.018], [-9.639, -6.154, 18.107], [-11.558, -6.165, 19.361], [-9.632, -8.093, 19.336], [-11.557, -7.778, 16.547], [-11.558, -4.246, 20.645], [-9.634, -2.316, 22.03], [-9.632, -2.316, 18.135], [-11.558, -2.316, 19.399], [-9.614, -4.246, 19.377], [-11.559, -4.183, 16.897], [-7.706, -4.249, 20.655], [-5.779, -2.316, 22.03], [-5.781, -2.316, 18.135], [-7.707, -2.316, 19.381], [-5.799, -4.246, 19.378], [-7.706, -4.338, 16.547], [-7.703, -4.614, 13.756], [-3.852, -2.311, 13.703], [0.0, -0.008, 13.756], [-7.703, -9.212, 13.75], [-3.852, -6.964, 13.75], [-2.626, -4.623, 13.822], [-6.45, -2.31, 13.818], [-2.626, 0.004, 13.822], [-10.31, -9.273, 13.8], [-6.459, -6.901, 13.801], [-5.078, -4.625, 13.822], [-1.254, -2.312, 13.817], [-5.078, 0.001, 13.822], [-5.096, -9.276, 13.801], [-8.948, -6.904, 13.8], [-7.703, -2.311, 11.532], [-3.852, 0.0, 11.532], [-3.852, -9.244, 11.532], [-7.703, -6.933, 11.532], [-3.852, -4.622, 11.532], [-2.579, -2.311, 11.559], [-6.43, 0.0, 11.559], [-6.43, -9.244, 11.559], [-2.579, -6.933, 11.559], [-6.43, -4.622, 11.559], [-5.124, -2.311, 11.559], [-1.273, 0.0, 11.559], [-8.976, -9.244, 11.559], [-5.124, -6.933, 11.559], [-8.976, -4.622, 11.559], [0.0, 0.0, 9.295], [-7.703, -9.244, 9.295], [-3.852, -6.933, 9.295], [-7.703, -4.622, 9.295], [-3.852, -2.311, 9.295], [-6.43, -11.554, 9.263], [-10.282, -9.244, 9.263], [-6.43, -6.933, 9.263], [-2.579, -4.622, 9.263], [-6.43, -2.311, 9.263], [-5.124, 0.0, 9.263], [-5.124, -9.244, 9.263], [-8.976, -6.933, 9.263], [-5.124, -4.622, 9.263], [-1.273, -2.311, 9.263], [-3.852, -9.244, 7.12], [-7.703, -6.933, 7.12], [-3.852, -4.622, 7.12], [-7.703, -2.311, 7.12], [-3.852, 0.0, 7.12], [-6.43, -9.244, 6.974], [-2.579, -6.933, 6.974], [-6.43, -4.622, 6.974], [-2.579, -2.311, 6.974], [-10.282, -11.554, 6.974], [-8.976, -9.244, 6.974], [-5.124, -6.933, 6.974], [-8.976, -4.622, 6.974], [-5.124, -2.311, 6.974], [-1.273, 0.0, 6.974]]}}, {"contact_thickness": "5 planes", "contact_strains": [0.0195, -0.0119], "area_A2": 89.0, "weight": 0.5, "values": {"electron_barrier_eV": -0.58, "hole_barrier_eV": 4.001, "work_function_of_slab_underside_eV": 4.276, "vacuum_level_change_on_adding_sheet_eV": -0.063, "rigid_work_of_separation_J_per_m2": 0.542, "spacing_between_outer_planes_A": 2.819}, "largest_force_eV_per_A": 0.034, "structure_from_learned_potential": {"cell_A": [[-7.703, 0.0, 0.0], [-3.851, -11.554, 0.0], [0.0, 0.0, 31.332]], "symbols": ["Bi", "Cl", "Bi", "O", "O", "Cl", "Bi", "Cl", "Bi", "O", "O", "Cl", "Bi", "Cl", "Bi", "O", "O", "Cl", "Bi", "Cl", "Bi", "O", "O", "Cl", "Bi", "Cl", "Bi", "O", "O", "Cl", "Bi", "Cl", "Bi", "O", "O", "Cl", "W", "W", "W", "W", "W", "Si", "Si", "Si", "Si", "Si", "Si", "Si", "Si", "Si", "Si", "W", "W", "W", "W", "W", "Si", "Si", "Si", "Si", "Si", "Si", "Si", "Si", "Si", "Si", "W", "W", "W", "W", "W", "Si", "Si", "Si", "Si", "Si", "Si", "Si", "Si", "Si", "Si", "W", "W", "W", "W", "W", "Si", "Si", "Si", "Si", "Si", "Si", "Si", "Si", "Si", "Si", "W", "W", "W", "W", "W", "Si", "Si", "Si", "Si", "Si", "Si", "Si", "Si", "Si", "Si"], "positions_A": [[-15.414, -15.039, 22.849], [-13.489, -13.144, 24.286], [-13.497, -13.061, 20.354], [-15.414, -13.093, 21.599], [-13.488, -15.028, 21.544], [-15.408, -14.51, 18.612], [-15.414, -11.187, 22.929], [-13.492, -9.25, 24.332], [-13.492, -9.251, 20.43], [-15.414, -9.251, 21.687], [-13.474, -11.175, 21.658], [-15.413, -11.057, 19.124], [-11.563, -15.015, 22.851], [-9.636, -13.144, 24.286], [-9.628, -13.059, 20.354], [-11.561, -13.092, 21.61], [-9.637, -15.029, 21.545], [-11.558, -15.539, 18.612], [-11.563, -11.187, 22.934], [-9.629, -9.251, 24.332], [-9.634, -9.25, 20.429], [-11.562, -9.25, 21.678], [-9.651, -11.176, 21.658], [-11.558, -11.322, 18.674], [-11.563, -7.312, 22.932], [-9.634, -5.359, 24.286], [-9.627, -5.438, 20.353], [-11.561, -5.409, 21.606], [-9.65, -7.325, 21.656], [-11.556, -7.161, 18.67], [-7.711, -7.312, 22.929], [-5.782, -5.359, 24.287], [-5.796, -5.438, 20.353], [-7.71, -5.408, 21.6], [-5.771, -7.325, 21.657], [-7.709, -7.449, 19.118], [-7.702, -4.589, 16.048], [-3.85, -2.341, 16.048], [0.001, 0.012, 16.057], [-7.7, -9.244, 15.992], [-3.85, -6.942, 16.057], [-2.589, -4.656, 16.089], [-6.441, -2.275, 16.091], [-2.606, -0.01, 16.107], [-10.284, -9.243, 16.112], [-6.457, -6.92, 16.107], [-5.111, -4.653, 16.09], [-1.26, -2.274, 16.09], [-5.093, -0.008, 16.111], [-5.119, -9.24, 16.11], [-8.945, -6.92, 16.11], [-7.703, -2.311, 13.812], [-3.852, 0.0, 13.812], [-3.852, -9.244, 13.812], [-7.703, -6.933, 13.812], [-3.852, -4.622, 13.812], [-2.579, -2.311, 13.853], [-6.43, 0.0, 13.853], [-6.43, -9.244, 13.853], [-2.579, -6.933, 13.853], [-6.43, -4.622, 13.853], [-5.124, -2.311, 13.853], [-1.273, 0.0, 13.853], [-8.976, -9.244, 13.853], [-5.124, -6.933, 13.853], [-8.976, -4.622, 13.853], [0.0, 0.0, 11.583], [-7.703, -9.244, 11.583], [-3.852, -6.933, 11.583], [-7.703, -4.622, 11.583], [-3.852, -2.311, 11.583], [-6.43, -11.554, 11.566], [-10.282, -9.244, 11.566], [-6.43, -6.933, 11.566], [-2.579, -4.622, 11.566], [-6.43, -2.311, 11.566], [-5.124, 0.0, 11.566], [-5.124, -9.244, 11.566], [-8.976, -6.933, 11.566], [-5.124, -4.622, 11.566], [-1.273, -2.311, 11.566], [-3.852, -9.244, 9.348], [-7.703, -6.933, 9.348], [-3.852, -4.622, 9.348], [-7.703, -2.311, 9.348], [-3.852, 0.0, 9.348], [-6.43, -9.244, 9.29], [-2.579, -6.933, 9.29], [-6.43, -4.622, 9.29], [-2.579, -2.311, 9.29], [-10.282, -11.554, 9.29], [-8.976, -9.244, 9.29], [-5.124, -6.933, 9.29], [-8.976, -4.622, 9.29], [-5.124, -2.311, 9.29], [-1.273, 0.0, 9.29], [-3.852, -6.933, 7.148], [-7.703, -4.622, 7.148], [-3.852, -2.311, 7.148], [0.0, 0.0, 7.148], [-7.703, -9.244, 7.148], [-6.43, -6.933, 7.0], [-2.579, -4.622, 7.0], [-6.43, -2.311, 7.0], [-2.579, 0.0, 7.0], [-10.282, -9.244, 7.0], [-8.976, -6.933, 7.0], [-5.124, -4.622, 7.0], [-1.273, -2.311, 7.0], [-8.976, -11.554, 7.0], [-5.124, -9.244, 7.0]]}, "structure_after_dft": {"cell_A": [[-7.703, 0.0, 0.0], [-3.851, -11.554, 0.0], [0.0, 0.0, 31.332]], "symbols": ["Bi", "Cl", "Bi", "O", "O", "Cl", "Bi", "Cl", "Bi", "O", "O", "Cl", "Bi", "Cl", "Bi", "O", "O", "Cl", "Bi", "Cl", "Bi", "O", "O", "Cl", "Bi", "Cl", "Bi", "O", "O", "Cl", "Bi", "Cl", "Bi", "O", "O", "Cl", "W", "W", "W", "W", "W", "Si", "Si", "Si", "Si", "Si", "Si", "Si", "Si", "Si", "Si", "W", "W", "W", "W", "W", "Si", "Si", "Si", "Si", "Si", "Si", "Si", "Si", "Si", "Si", "W", "W", "W", "W", "W", "Si", "Si", "Si", "Si", "Si", "Si", "Si", "Si", "Si", "Si", "W", "W", "W", "W", "W", "Si", "Si", "Si", "Si", "Si", "Si", "Si", "Si", "Si", "Si", "W", "W", "W", "W", "W", "Si", "Si", "Si", "Si", "Si", "Si", "Si", "Si", "Si", "Si"], "positions_A": [[-15.414, -15.037, 22.872], [-13.488, -13.118, 24.265], [-13.495, -13.086, 20.359], [-15.414, -13.1, 21.603], [-13.488, -15.028, 21.579], [-15.413, -14.683, 18.763], [-15.414, -11.18, 22.895], [-13.488, -9.25, 24.28], [-13.488, -9.251, 20.389], [-15.414, -9.251, 21.654], [-13.47, -11.184, 21.628], [-15.415, -11.106, 19.147], [-11.562, -15.019, 22.872], [-9.636, -13.118, 24.265], [-9.629, -13.086, 20.359], [-11.562, -13.113, 21.606], [-9.636, -15.028, 21.579], [-11.561, -15.37, 18.762], [-11.562, -11.183, 22.907], [-9.636, -9.25, 24.28], [-9.636, -9.251, 20.389], [-11.562, -9.25, 21.635], [-9.655, -11.184, 21.629], [-11.561, -11.269, 18.795], [-11.562, -7.318, 22.907], [-9.636, -5.382, 24.265], [-9.629, -5.416, 20.358], [-11.562, -5.388, 21.606], [-9.655, -7.317, 21.628], [-11.561, -7.227, 18.794], [-7.711, -7.322, 22.895], [-5.785, -5.382, 24.265], [-5.792, -5.415, 20.359], [-7.71, -5.402, 21.603], [-5.767, -7.317, 21.628], [-7.712, -7.396, 19.145], [-7.703, -4.588, 16.053], [-3.852, -2.345, 16.053], [-0.0, 0.001, 16.058], [-7.703, -9.243, 16.003], [-3.851, -6.934, 16.058], [-2.599, -4.652, 16.087], [-6.45, -2.279, 16.087], [-2.62, -0.004, 16.112], [-10.292, -9.243, 16.107], [-6.471, -6.927, 16.112], [-5.104, -4.654, 16.086], [-1.253, -2.281, 16.087], [-5.083, -0.006, 16.112], [-5.114, -9.244, 16.107], [-8.935, -6.928, 16.111], [-7.703, -2.311, 13.818], [-3.852, 0.0, 13.818], [-3.852, -9.244, 13.818], [-7.703, -6.933, 13.818], [-3.852, -4.622, 13.818], [-2.579, -2.311, 13.855], [-6.43, 0.0, 13.855], [-6.43, -9.244, 13.855], [-2.579, -6.933, 13.855], [-6.43, -4.622, 13.855], [-5.124, -2.311, 13.855], [-1.273, 0.0, 13.855], [-8.976, -9.244, 13.855], [-5.124, -6.933, 13.855], [-8.976, -4.622, 13.855], [0.0, 0.0, 11.576], [-7.703, -9.244, 11.576], [-3.852, -6.933, 11.576], [-7.703, -4.622, 11.576], [-3.852, -2.311, 11.576], [-6.43, -11.554, 11.566], [-10.282, -9.244, 11.566], [-6.43, -6.933, 11.566], [-2.579, -4.622, 11.566], [-6.43, -2.311, 11.566], [-5.124, 0.0, 11.566], [-5.124, -9.244, 11.566], [-8.976, -6.933, 11.566], [-5.124, -4.622, 11.566], [-1.273, -2.311, 11.566], [-3.852, -9.244, 9.326], [-7.703, -6.933, 9.326], [-3.852, -4.622, 9.326], [-7.703, -2.311, 9.326], [-3.852, 0.0, 9.326], [-6.43, -9.244, 9.289], [-2.579, -6.933, 9.289], [-6.43, -4.622, 9.289], [-2.579, -2.311, 9.289], [-10.282, -11.554, 9.289], [-8.976, -9.244, 9.289], [-5.124, -6.933, 9.289], [-8.976, -4.622, 9.289], [-5.124, -2.311, 9.289], [-1.273, 0.0, 9.289], [-3.852, -6.933, 7.144], [-7.703, -4.622, 7.144], [-3.852, -2.311, 7.144], [0.0, 0.0, 7.144], [-7.703, -9.244, 7.144], [-6.43, -6.933, 7.008], [-2.579, -4.622, 7.008], [-6.43, -2.311, 7.008], [-2.579, 0.0, 7.008], [-10.282, -9.244, 7.008], [-8.976, -6.933, 7.008], [-5.124, -4.622, 7.008], [-1.273, -2.311, 7.008], [-8.976, -11.554, 7.008], [-5.124, -9.244, 7.008]]}}], "notes_on_the_results": {"notes": ["in the slab's own method the sheet's conduction edge lies at −0.35 eV from the Fermi level, so with 0.1 eV of smearing electrons enter that band and hold the Fermi level there; the electron barrier uses HSE06's edge with its spin–orbit shift, which lies at −0.21 eV from that one", "a negative electron barrier means that there is none, and its size is overstated, by up to 0.21 eV, since in the slab's own method, which has no spin–orbit coupling, that band begins to fill so much later", "a bond in the sheet has changed by over 10%, so the barriers only say where the free sheet's edges would lie"]}, "run_times": ["starting structure from the learned potential PET-MAD, 2 runs (96 to 111 atoms): 74 to 98 s each on 16 vCPUs (AMD EPYC, Intel Xeon).", "r²SCAN+rVV10 relaxation in our DFT code, 2 runs (96 to 111 atoms): 194 to 237 s each on 60 vCPUs (AMD EPYC).", "r²SCAN+rVV10 single point in our DFT code, 2 runs (96 to 111 atoms): 155 to 231 s each on 60 vCPUs (AMD EPYC).", "r²SCAN+rVV10 single points on the whole and its two parts in our DFT code, 2 runs (96 to 111 atoms): 175 to 178 s each on 60 vCPUs (AMD EPYC, Intel Xeon).", "HSE06 run on the free sheet of BiOCl for its spin–orbit shifts, without the coupling, started from r²SCAN, in our DFT code (6 atoms): 737 s on 16 vCPUs (Intel Xeon).", "HSE06 run on the free sheet of BiOCl for its spin–orbit shifts, with the coupling, started from r²SCAN, in our DFT code (6 atoms): 1,462 s on 16 vCPUs (Intel Xeon)."]}